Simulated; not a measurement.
{"formula": "C6H5K2NaO7", "space_group": "P-1", "property": "refractive index and optical absorption", "method": {"name": "r²SCAN+rVV10 by independent particles, moved to HSE06's gap, without excitons, local fields, phonons or spin–orbit coupling", "program": "dft", "known_error": "In our tests on 54 crystals with direct gaps over 1.2 eV, it missed the refractive index measured below the gap by 3% on average, while Abbe numbers were about a quarter too high, and absorption near the edge was often only half the measured."}, "notes": ["Local fields, which are strong in a molecule or a molecular ion, would lower the index most along its bonds, and can halve the birefringence, though they hardly changed a carbonate's.", "The onsets share the error of HSE06's gap. In our tests on 19 crystals other than halides to which it gave over 6 eV, HSE06 missed the measured gap, mostly an edge of absorption, by 0.65 eV on average, and was usually too narrow.", "Coordinates of k are in the reciprocal axes of the conventional cell.", "The remaining notes are on the crystal's structure and ground state.", "The gap in r²SCAN+rVV10 is typically 20 to 30% too narrow, by our tests."], "structure": {"cell": {"a": 5.444, "b": 7.608, "c": 11.073, "alpha": 82.37, "beta": 88.73, "gamma": 83.83}, "sites": [["K", "2i", 0.2363, 0.4572, 0.1369], ["K", "2i", 0.2511, 0.635, 0.4129], ["Na", "2i", 0.2481, 0.1289, 0.4038], ["H", "2i", 0.0084, 0.8225, 0.8172], ["H", "2i", 0.0419, 0.1187, 0.8671], ["H", "2i", 0.2643, 0.0016, 0.9697], ["H", "2i", 0.2761, 0.7025, 0.8853], ["H", "2i", 0.3482, -0.0253, 0.192], ["C", "2i", 0.2041, 0.7845, 0.8023], ["C", "2i", 0.2392, 0.0775, 0.8785], ["C", "2i", 0.2374, 0.6733, 0.6962], ["C", "2i", 0.2709, 0.0563, 0.656], ["C", "2i", 0.3333, 0.9546, 0.7839], ["C", "2i", 0.3759, 0.2429, 0.8767], ["O", "2i", 0.0493, 0.0673, 0.6227], ["O", "2i", 0.0462, 0.6206, 0.6553], ["O", "2i", 0.2623, 0.3783, 0.9138], ["O", "2i", 0.3999, 0.7667, 0.1588], ["O", "2i", 0.4071, 0.0912, 0.2023], ["O", "2i", 0.4415, 0.1222, 0.5933], ["O", "2i", 0.452, 0.6426, 0.654]], "relaxed_in": "r²SCAN+rVV10", "starting_structure": "a measured one from the Crystallography Open Database"}, "values": {"refractive_index_at_long_wavelengths": 1.58, "electronic_permittivity": 2.5, "refractive_index_at_589_nm": 1.59, "refractive_index_at_589_nm_by_polarisation": {"at 37° from c": 1.53, "at 28° from b": 1.58, "at 11° from a": 1.67}, "birefringence_at_long_wavelengths": 0.134, "birefringence_at_589_nm": 0.142, "abbe_number": 62, "onset_of_direct_absorption_at_1_per_μm_eV": 6.64, "onset_above_band_gap_eV": 0.4, "onset_of_direct_absorption_at_10_per_μm_eV": 7.43, "direct_absorption_at_589_nm_per_μm": 0, "efficiency_of_an_ideal_solar_cell_0.5_μm_thick_by_direct_absorption_percent": 0.0}, "ground_state": {"method": "r²SCAN+rVV10", "program": "dft", "energy_above_hull_meV_per_atom": 104, "magnetic_order": "none"}, "notes_on_the_results": {"notes": ["Every transition is moved up by 1.29 eV, which makes the least direct gap 6.39 eV, as in HSE06. The band gap in HSE06 is 6.24 eV, and without phonons nothing is absorbed between the two.", "The transition across r²SCAN+rVV10's least direct gap, at the zone-boundary point k = (0, 0, 0.5), is weak: its Kane energy 2|p|²/m is 0.02 eV, as a mean over polarisations. The first transition at that point whose mean Kane energy is 1 eV or more lies 1.23 eV higher.", "Some polarisation reaches 1 per μm at 6.60 eV, and at 6.72 eV all of them do, a spread of 0.12 eV. The first polarisation lies nearly perpendicular to the bc plane and the last at 12° from b, 89° apart.", "Up to 13 eV, the mean ε₂, smoothed, has peaks of 2.7 at 8.3 eV and 2.0 at 10.2 eV."]}, "run_times": {"this_property": ["HSE06 single point with band energies (42 atoms, 18 k-points, bands at 7 k-points): 49 s on 16 vCPUs (AMD EPYC).", "r²SCAN+rVV10 single point with independent-particle optics, 2 runs (42 atoms, 40 k-points): 27 s (1 k-point for the optics, 71 empty bands) and 5.6 min (107 empty bands) on 16 vCPUs (AMD EPYC).", "Together these used 1.8 vCPU-hours."]}}